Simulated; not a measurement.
{"property": "binding of a point defect to a dislocation", "host": "InP", "host_structure": "zinc-blende", "dislocation": "90° Shockley partial", "burgers_vector": "1/6⟨112⟩, 2.41 Å long", "line": "⟨110⟩", "glide_plane": "{111}", "core": "In core", "form": "glide set, with the double-period reconstruction", "defect": "Ga in place of In", "series": ["Substitutes for In, and its vacancy, at the 90° Shockley partial (In core; double period) in InP, by defect", "Ga in place of In at the dislocations of InP, by dislocation"], "definition": "The defect's energy in the perfect crystal less that at its best place found at the core, each over the same cell without it, so that a positive value means attraction. The defect is defined by the atoms added and removed, and may take any shape. The main value has the Fermi level 64% of the way up each method's own gap, which is about as near to the middle as the clean cores stay neutral in HSE06, and on each side the charge that HSE06 makes stable there, among those found. The cores' own bands keep their filling.", "cell": "A periodic cell of 576 atoms, 16.7 Å long along the line, has two straight dislocations of opposite sign, joined by a ribbon of intrinsic stacking fault. Each lies 20 Å from the nearest other, and the cell was strained to cancel its mean stress, except along the line. The two cores are chemically unlike, and can carry opposite charges, which shifts each one's electrostatic potential. One dislocation takes the defect.", "method": "Plane-wave PAW DFT in our DFT code, at 0 K, with no vibrations or spin–orbit coupling. Every run has a cutoff of 330 eV (the middle of its fade, and below the program's default for many elements) and Gaussian smearing of 0.01 eV. r²SCAN relaxed the structures, at its own lattice. The values in HSE06 and a dielectric-dependent r²SCAN hybrid (10.3% exact exchange, which is 1/ε∞ in r²SCAN) are single points on those. Each supercell's energy follows our DFT code's search for lower electronic states, magnetic ones included. The reference is a perfect supercell of 576 atoms with the same length along the line. Forces are under 0.02 eV/Å, at the k-point (¼, ¼, ¼). Charged cells have Kumagai and Oba's correction, with r²SCAN's static permittivity (a mean of 12.7), and the two cells are aligned by the potential at the atoms farthest from the cores. A charge counts only where our own test finds its carriers bound to the defect, and not spread through the cell or along a core. A carrier that only a hybrid's own relaxation would trap is missed.", "search": "At the core the learned potential PET-MAD made 64 relaxations, from unlike sites and from random leaps. At each charge of the main search another learned potential relaxed 44 starts. DFT relaxed 28 structures: the lowest of those and some sites picked for their strain or bonding, and at other charges its own lowest and some with a bond opened. The perfect crystal was searched likewise, with 3 in DFT.", "known_errors": "This kind of calculation missed its small check against measurements. In Si, r²SCAN binds neutral O 44% and neutral B 90% more strongly than measured, and neutral Au 53% more weakly, though measurements average over sites. A weaker check of sites, mostly against images of nitride alloys, passed with 9 of 10: in eight cases in GaN, AlN and diamond (four from one experiment) r²SCAN puts the solute on the observed side of the core, as its size alone would, and in GaN it picks the dislocation that gathers more Al, but not the one that gathers more Mg. Binding energies in other hosts, and the charge levels, are unchecked. In 15 repeats, a cell with 1.8 times the atoms changed r²SCAN's binding by 0.025 eV (3%) on average, and by up to 0.08 eV (20%) for a charged dopant in GaAs. In 5, a longer line changed it by 0.016 eV (1%) on average. In 29 random cases, two searches from different seeds, one twice as wide and neither with exchanges of atoms, gave main values within 0.05 eV in 25. For a vacancy and an interstitial in SiC they differed by 0.6 and 0.7 eV (19 and 66%). In 6 cases the energy at some charge differed by over 0.1 eV, so the other charges and the levels are less sure. On 67 bindings in 14 semiconductors, r²SCAN in VASP differed by 0.024 eV (2%) on average, and at most by 0.18 eV (43%), for Cu in InP. That leaves out five in which VASP ended in another spin state, and those in which it gave no value. In 58 tests of r²SCAN, PBEsol and RPBE on small cells, these settings gave forces within 0.5% of those at 600 eV with the default cores.", "charge": {"at_the_core": 0, "in_the_perfect_crystal": 0}, "binding_energy_eV": {"r²SCAN": 0.17, "HSE06": 0.17, "dielectric-dependent r²SCAN hybrid": 0.17}, "agreement": "All find attraction. They span 0.00 eV, or 0% of their mean size.", "by_charge": {"+3": {"r²SCAN at the core": "4 P at 2.36–2.40 Å, 1.0 μB, but not stable while the clean core is neutral, so the core itself may hold these carriers", "r²SCAN in the perfect crystal": "not calculated"}, "+2": {"r²SCAN at the core": "4 P at 2.37–2.40 Å, 0.0 μB, but not stable while the clean core is neutral, so the core itself may hold these carriers", "r²SCAN in the perfect crystal": "leaves holes in a band"}, "+1": {"r²SCAN at the core": "4 P at 2.36–2.40 Å, 1.0 μB, but not stable while the clean core is neutral, so the core itself may hold these carriers", "r²SCAN in the perfect crystal": "not calculated"}, "0": {"r²SCAN at the core": "4 P at 2.36–2.40 Å, 0.0 μB", "r²SCAN in the perfect crystal": "4 P at 2.40–2.41 Å, 0.0 μB", "binding_eV": {"r²SCAN": 0.17, "HSE06": 0.17}}, "−2": {"r²SCAN at the core": "changes the other dislocation's bonds, probably by passing carriers to it", "r²SCAN in the perfect crystal": "leaves electrons in a band"}}, "charge_levels": {"about": "Transitions between the charges that count, in eV above the perfect crystal's valence edge, so with no shallow, hydrogen-like ones. HSE06 has only the charges that r²SCAN makes stable, or nearly so, in or near its gap, at the core or in the crystal. The core's are given only within the window in which the clean core stays neutral, as judged by the clean array's bands and by opening a bond to trap two carriers.", "r²SCAN": {"crystal's_gap": 1.03, "in_the_perfect_crystal": "none found", "window": [0.54, 1.03], "at_the_core": "none found", "binding_eV_with_the_Fermi_level_at_the_window's_ends": [0.21, 0.17]}, "HSE06": {"crystal's_gap": 1.36, "in_the_perfect_crystal": "none found", "window": [0.82, 1.35], "at_the_core": "none found", "binding_eV_with_the_Fermi_level_at_the_window's_ends": [0.21, 0.17]}}, "by_place": {"about": "r²SCAN's binding at each unlike place that it relaxed, with the charge 0 there and in the perfect crystal.", "columns": ["x from the core's middle (Å)", "y", "the clean site's volume (% over the crystal's)", "nearest atoms", "binding (eV)"], "rows": [[2.1, 4.3, -4.1, "4 P at 2.36–2.40 Å", 0.17], [-1.4, 4.3, -3.7, "4 P at 2.37–2.39 Å", 0.16], [-1.5, 4.3, -4.2, "4 P at 2.37–2.41 Å", 0.13], [2.1, 4.3, -2.6, "4 P at 2.37–2.40 Å", 0.13], [2.9, 1.0, 8.8, "3 P + 1 In at 2.39–2.67 Å", 0.03], [-0.9, 1.0, 4.5, "3 P + 1 In at 2.37–2.67 Å", 0.01], [9.4, -9.4, 0.0, "4 P at 2.40–2.41 Å", 0.0, "between the dislocations"]]}, "structures_in_r²SCAN": {"about": "Of the main states. Atoms are given in Å from the guest, with z along the line, and at the core y normal to {111}. The crystal's nearest neighbours are 2.56 Å apart. A Löwdin charge depends on its basis, and suits only a comparison of the two places.", "clean_core": {"period_ang": 8.35, "in_8.35_ang_of_line": {"rings_of_3_4_5_or_7_atoms": {"5": 4, "7": 8}, "atoms_without_their_four_usual_neighbours": {"In bonded to 1 In and 3 P": 4}}, "shortest_and_longest_bonds_ang": {"In–P": [2.5, 2.69], "In–In": [2.79, 2.79]}, "least_and_greatest_bond_angle_deg": [94, 139]}, "at_the_core": {"ang_from_the_core's_middle": 4.8, "side": "the extra half-plane's (compressed)", "clean_site's_Voronoi_volume_percent_over_the_crystal's": -4.1, "clean_site's_neighbours": {"P": 4}, "electron's_potential_energy_at_the_clean_site_over_the_far_atoms'_eV": 0.4, "nearest_atoms": "4 P at 2.36–2.40 Å", "ang_off_its_site": 0.01, "host_atoms_that_moved_over_0.3_bonds": 0, "Lowdin_charge_e": 0.14, "moment_added_to_the_cell_muB": 0.0, "atoms": ["Ga 0.00 0.00 0.00", "P -2.21 -0.83 -0.03", "P 0.05 2.38 0.04", "P 1.14 -0.78 -1.94", "P 1.06 -0.91 1.96", "In -1.73 -3.31 -0.57", "In 0.75 -3.32 -1.83", "In -1.13 3.26 -2.04", "In -3.48 -0.01 2.05", "In -3.46 -0.05 -2.10", "In 3.48 -0.11 2.10", "In -1.13 3.30 2.10", "In 3.54 -0.04 -2.02", "In 2.42 3.28 0.05", "In 0.03 -0.09 -4.13", "In 0.03 -0.08 4.14", "In 0.91 -3.49 2.12"]}, "in_the_perfect_crystal": {"nearest_atoms": "4 P at 2.40–2.41 Å", "ang_off_its_site": 0.0, "host_atoms_that_moved_over_0.3_bonds": 0, "Lowdin_charge_e": 0.15, "moment_added_to_the_cell_muB": 0.0, "relaxation_volume_from_the_cell's_pressure_ang3": -12.1, "atoms": ["Ga 0.00 0.00 0.00", "P 0.00 2.40 0.00", "P -2.27 -0.80 0.00", "P 1.13 -0.80 1.97", "P 1.13 -0.80 -1.97", "In 3.57 0.00 2.06", "In -1.19 3.37 2.07", "In 1.19 -3.37 2.06", "In -1.19 3.37 -2.07", "In -3.57 0.00 2.07", "In 3.57 0.00 -2.06", "In 2.38 3.37 0.00", "In 1.19 -3.37 -2.06", "In -3.57 0.00 -2.07", "In -2.38 -3.37 0.00", "In 0.00 0.00 4.14", "In 0.00 0.00 -4.14"]}}, "run_times": ["r²SCAN relaxation of the host alone in the dipole's cell, with a search for lower electronic states, in our DFT code (576 atoms): 53 s on one H100.", "a search of a defect's sites and shapes, with the learned potential PET-MAD, 2 runs (576 atoms): 143 to 223 s each on 16 vCPUs (AMD EPYC, Intel Xeon).", "r²SCAN relaxation of the defect in the dipole's cell, with a search for lower electronic states, in our DFT code, 28 runs (576 atoms): 49 to 341 s each on one H100.", "relaxations with a learned potential, and not DFT, 8 runs (576 atoms): 3 to 7 s each on one shared H100.", "r²SCAN relaxation of the host after the guest has left, in the dipole's cell, with a search for lower electronic states, in our DFT code, 2 runs (576 atoms): 70 s each on one H100.", "HSE06 single point of the defect in the dipole's cell, with a search for lower electronic states, in our DFT code, 4 runs (576 atoms): 123 to 129 s each on one H100.", "HSE06 single point of the host alone in the dipole's cell, with a search for lower electronic states, in our DFT code (576 atoms): 114 s on one H100.", "r²SCAN relaxation of carriers that the clean core traps, in the dipole's cell, with a search for lower electronic states, in our DFT code (576 atoms): 54 s on one H100.", "HSE06 single point of carriers that the clean core traps, in the dipole's cell, with a search for lower electronic states, in our DFT code (576 atoms): 113 s on one H200.", "r²SCAN relaxation of carriers that the clean core traps, in the dipole's cell, with a search for lower electronic states, in our DFT code (576 atoms): 85 s on one H200.", "dielectric-dependent r²SCAN hybrid single point of the defect in the dipole's cell, with a search for lower electronic states, in our DFT code (576 atoms): 154 s on one H100.", "dielectric-dependent r²SCAN hybrid single point of the host alone in the dipole's cell, with a search for lower electronic states, in our DFT code (576 atoms): 139 s on one H200.", "r²SCAN relaxation of the host alone in the perfect supercell, with a search for lower electronic states, in our DFT code (576 atoms): 46 s on one H100.", "r²SCAN relaxation of the defect in the perfect supercell, with a search for lower electronic states, in our DFT code, 3 runs (576 atoms): 48 to 62 s each on one H100.", "HSE06 single point of the defect in the perfect supercell, with a search for lower electronic states, in our DFT code (576 atoms): 122 s on one H100.", "HSE06 single point of the host alone in the perfect supercell, with a search for lower electronic states, in our DFT code (576 atoms): 111 s on one H200.", "dielectric-dependent r²SCAN hybrid single point of the defect in the perfect supercell, with a search for lower electronic states, in our DFT code (576 atoms): 165 s on one H100.", "dielectric-dependent r²SCAN hybrid single point of the host alone in the perfect supercell, with a search for lower electronic states, in our DFT code (576 atoms): 148 s on one H200."]}